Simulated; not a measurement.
{"formula": "Ba2Pd4InGa3", "space_group": "P-4m2", "property": "orbital make-up of the electronic states", "method": {"name": "r²SCAN, with Löwdin's projections of the states", "program": "our DFT code", "known_error": "In our tests on 61 crystals, our DFT code and VASP agreed within 0.05 eV on a centre and 1 point on a share nine times in ten, but another choice of orbitals often changes a share by 10 to 60% of itself, and typically moves a centre by 0.1 eV, or by 0.3 for an early metal's d and 0.7 for a metal's p."}, "notes": ["Our DFT code projects the states on free atoms' orbitals, made orthogonal by Löwdin's method, and our own script averages over energy, so counts and shares are approximate.", "A shell's centre is the mean energy of the middle 80% of its filled states, over all its element's atoms, and its marks are the means around their 10% and 90% points. Its count includes its share of the bonds, so a formally empty shell has one too.", "Energies are from the Fermi level, and states are counted down to −12 eV, or −17 for Ba 5p, In 5s, In 5p, Ga 4s and Ga 4p. A shell may have gaps between its marks, so its centre is a mean and needn't be a level. Weight in a distant band can pull a mark far out, and the centre too.", "Densities of states are of both spins, and are converged to about 5%, except beside narrow peaks and in dips. Those at the Fermi level are averaged over about 0.1 eV, so beside a steep edge they take in its tail.", "The rest of the states lies in shells that aren't named, such as most elements' outer s, or in no orbital, as between the atoms. Most metals' empty p shells aren't projected on, so their neighbours' counts and shares take in part of that weight.", "The empty d shell of Ba is projected on for the shares, and not for the counts.", "The d shell of Ba is wide enough to take in part of the neighbours' states, so its weight at the Fermi level can be too high.", "These states are calculated without spin–orbit coupling, which would split Ba 5p and In 5p."], "structure": {"cell": {"a": 4.552, "c": 10.64}, "sites": [["Ba", "2g", 0, 0.5, 0.2402], ["Pd", "1a", 0, 0, 0], ["Pd", "1b", 0.5, 0.5, 0], ["Pd", "2g", 0, 0.5, 0.6389], ["In", "1c", 0.5, 0.5, 0.5], ["Ga", "1d", 0, 0, 0.5], ["Ga", "2g", 0, 0.5, 0.8892]], "relaxed_in": "r²SCAN", "starting_structure": "a calculated one from the Alexandria database"}, "values": {"filled_shells": {"Ba 5p": {"electrons_per_atom": 5.9, "centre_eV": -13.44, "lower_mark_eV": -13.6, "upper_mark_eV": -12.4}, "Pd 4d": {"electrons_per_atom": 9.4, "centre_eV": -3.12, "lower_mark_eV": -4.2, "upper_mark_eV": -2.1}, "In 5s": {"electrons_per_atom": 1.3, "centre_eV": -5.42, "lower_mark_eV": -7.9, "upper_mark_eV": -1.1}, "In 5p": {"electrons_per_atom": 2.0, "centre_eV": -2.92, "lower_mark_eV": -7.9, "upper_mark_eV": -0.2}, "Ga 4s": {"electrons_per_atom": 1.4, "centre_eV": -6.19, "lower_mark_eV": -7.7, "upper_mark_eV": -1.4}, "Ga 4p": {"electrons_per_atom": 2.2, "centre_eV": -2.51, "lower_mark_eV": -6.2, "upper_mark_eV": -0.3}}, "states_at_the_fermi_level_per_eV_per_atom": 0.54, "mean_states_per_eV_per_atom_in_ranges_from_the_fermi_level": {"−1.5 to 0 eV": 0.42, "−0.3 to 0 eV": 0.57, "0 to 0.3 eV": 0.49, "0 to 1.5 eV": 0.51}, "shares_at_the_fermi_level_percent": {"Ga 4p": 35, "Ba 5d": 20, "Pd 4d": 18, "In 5p": 14, "Ga 4s": 4, "In 5s": 1, "the rest": 9}, "states_at_the_fermi_level_per_eV_per_atom_of_its_element": {"Ba 5d": 0.53, "Pd 4d": 0.24, "In 5s": 0.067, "In 5p": 0.75, "Ga 4s": 0.076, "Ga 4p": 0.62}}, "ground_state": {"method": "r²SCAN", "program": "our DFT code", "energy_above_hull_meV_per_atom": 55, "magnetic_order": "none"}, "notes_on_the_results": {"notes": ["Within 1.5 eV of the Fermi level the density of states, per eV and atom and averaged over about 0.1 eV, is highest (0.64) at +0.60 eV. Within 1.5 eV of the Fermi level it is lowest (0.27) at −1.45 eV."]}, "run_times": {"this_property": ["Our DFT code, r²SCAN single point with density of states, 2 runs (10 atoms, 256 k-points, 1,575-point k-mesh for the density of states): 32 to 35 s each on 16 vCPUs (AMD EPYC).", "Of these, the runs added for the analysis of the shells (methods run: r²SCAN) used 8.5 vCPU-minutes.", "Of these, the runs added for the analysis of the Fermi level (methods run: r²SCAN) used 9.3 vCPU-minutes.", "A calculation may also rest on runs that weren't added for it."]}}